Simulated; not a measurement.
{"formula": "Li3TlTiS4", "space_group": "P-43m", "property": "point defect", "of": {"defect": "Li vacancy"}, "method": {"name": "r²SCAN+rVV10 supercell at one k-point, searched from several starting structures in PBEsol, corrected for its size, and set against HSE06's band edges", "program": "VASP 6.6.1, with our DFT code for the band edges and the permittivity, and pydefect 0.10.1 for the correction"}, "notes": ["Charges from +3 to −1 were calculated, in a supercell of 54 atoms whose images lie 10.5 Å apart. There, at one mean-value k-point, away from Γ, VASP relaxed 15 defect structures with PBEsol, and then, with r²SCAN+rVV10, the best at each charge that the defect held. A relaxation stops, often at its first step in the second functional, once it is predicted to gain under 4 meV more in the first or 8 meV in the second, and that gain is counted. One that runs out of steps may have up to 50 meV left. The size correction (after Kumagai and Oba) uses a static permittivity of 7.6.", "Only the nearest neighbours are listed, so longer bonds may be left out.", "The remaining notes are on the crystal's structure and ground state.", "The gap in r²SCAN+rVV10 is typically 20 to 30% too narrow, by our tests."], "caution": "Some of these results are doubtful; see the notes after them.", "values": {"stable_charges": null, "transition_levels": null, "formation_energy_with_fermi_level_at_valence_band_top_eV": null, "formation_energy_with_fermi_level_in_mid_gap_eV": null}, "structure": {"cell": {"a": 6.075}, "sites": [["Li", "3c", 0, 0.5, 0.5], ["Tl", "1a", 0, 0, 0], ["Ti", "1b", 0.5, 0.5, 0.5], ["S", "4e", 0.2869, 0.2869, 0.2869]], "relaxed_in": "r²SCAN+rVV10", "starting_structure": "a calculated one, made by putting other elements into a structure from the Materials Project or the Crystallography Open Database and relaxing it with the learned potential PET-OMat"}, "ground_state": {"method": "r²SCAN+rVV10", "program": "our DFT code", "energy_above_hull_meV_per_atom": 75, "magnetic_order": "none"}, "notes_on_the_results": {"notes": ["The band edges are HSE06's, by our DFT code, 3.6 eV apart. Aligned by the mean electrostatic potential, HSE06's valence-band top lies 0.31 eV below r²SCAN+rVV10's, and its conduction-band bottom 0.39 eV above r²SCAN+rVV10's, whose gap is 2.91 eV with the supercell's settings. These values leave out spin–orbit coupling, which narrows the ground state's gap by 0.07 eV. Unless it is said below, a deep level stays put while those edges move, so its depth changes by that edge's shift.", "The defect's levels aren't settled, since at a charge of +3 the whole cell rearranged. Started from the same rearrangement, the perfect supercell gains nothing that matters in PBEsol, so the rearrangement is the defect's own, and reaches too far for this cell.", "The study goes on without counting those runs of the defect, so none of the numbers below is settled. That leaves no calculated state at a charge of +3, though one there may be stable. It may lie far lower, so any formation energy below may be far too high, and any charge beyond those that were calculated is a guess. As the Fermi level rises through the gap, the defect's charge goes from +1 to −1. (+1/−1) lies 1.09 eV above the valence-band top and 2.52 eV below the conduction-band bottom. It takes more than one electron at once, but there the charge 0 lies 0.05 eV higher with its hole self-trapped (and its self-interaction taken out), so near that a negative U isn't shown. A missing state could only deepen the acceptor level.", "At a charge of −1, its 4 nearest S (at first 2.53 Å away) move by 0.1 to 0.4 Å outwards, and its 2 nearest Ti (at first 3.04 Å away) move about 0.1 Å outwards. At a charge of +1, one S atom nearby moves 1.1 Å towards the site, and then has 1 S at 2.10 Å and 1 Ti at 2.41 Å, while 2 other S atoms move 0.6 to 1.1 Å.", "Formation energy, not settled: 0.73 eV with the Fermi level in mid-gap (0.36 eV at the valence-band top and −1.08 eV at the conduction-band bottom), under the conditions of growth that favour the defect most, with a chemical potential, counted from the element at 0 K, of −2.22 eV for Li, in equilibrium with solid Li₂S from the Materials Project, solid Li₂TiS₃ from Alexandria, solid Tl₄TiS₄ from the Materials Project and solid LiTlS₂ (structure by analogy). Under the conditions that favour it least, it costs 0.48 eV more. Where the energy is below zero, the defect would form until it had moved the Fermi level. These energies put the crystal 75 meV per atom above its competing phases of other formulas, so it is taken as level with them, which narrows the chemical potentials' range or fixes them.", "At a charge of 0 the defect can capture an electron from the conduction-band bottom, which frees 2.57 eV. Its luminescence isn't settled, since its levels aren't, so these numbers are only for information. The atoms then move, by 2.6 amu^½ Å in mass-weighted distance, and give 0.28 eV to phonons, so the emission peaks at 2.29 eV. Of that relaxation, 0.14 eV is the correction for the cell's size, mostly for the ions' polarisation beyond it. The motion and its forces are only those within the cell. By the forces that set off that motion, the phonons' mean energy is 37 meV, and so the Huang–Rhys factor is 7.6. That makes the band 0.24 eV wide at half its height in the cold, and 0.30 eV at 300 K. The two states' parabolas cross 4.7 eV up, which is the classical barrier to capture without light. Any error in HSE06's gap passes into these energies. This capture is at the level (0/−1), 1.04 eV above the valence-band top and 2.57 eV below the conduction-band bottom. That isn't among the levels above, since the state at a charge of 0 misses being stable by 0.05 eV where it comes nearest. In that state the hole traps itself. 27% of its orbital is on one S, with 18% on another S and 13% on one Tl nearby. The first S's bond to Ti, of 2.24 Å, lengthens by 0.04 Å, its 2 bonds to Li, of 2.44 Å, lengthen by 0.03 Å, and its bond to Tl, of 2.94 Å, shortens by 0.05 Å. The S moves 0.18 Å relative to those neighbours.", "At a charge of +3 at least one starting structure didn't settle, or rearranged the whole cell, and is left out.", "These further numbers aren't settled. A state at a charge of +3 isn't counted, since the whole cell rearranged. If it is counted, then by r²SCAN+rVV10's own states, at +3, +2, +1, 0 and −1, without the trapped one, (+3/+1) lies 0.40 eV above the valence-band top."], "on_the_method": {"known_error": "This sort of defect wasn't checked systematically, but donors' levels deeper than 0.1 eV were 0.4 eV from measured ones on average, and anion vacancies' 0.6 eV; formation energies were 0.5 eV off for Schottky and Frenkel pairs, nearly all in halides, and a like calculation of neutral oxygen vacancies was 0.8 eV off."}}, "run_times": {"this_property": ["Our DFT code, r²SCAN single point, 2 runs (9 atoms): 7 s (256 k-points) and 8 s (54 k-points) on 4 vCPUs (AMD EPYC).", "Our DFT code, r²SCAN single point with band energies, 3 runs (9 atoms): from 8 s (54 k-points, bands at 19 k-points) to 8 s (5×5×5 k-mesh, bands at 4 k-points) on 4 vCPUs, summing to 24 s.", "Our DFT code, HSE06 single point with band energies, 2 runs (9 atoms, 54 k-points): 23 s (bands at 2 k-points) and 30 s (bands at 1 k-point) on 16 vCPUs (Intel Xeon).", "Our DFT code, r²SCAN DFPT Γ-point phonons, permittivity and Born charges with their ground state (9 atoms, 5×5×5 k-mesh, further k-points of its own for the field's response): 20 s on 16 vCPUs (Intel Xeon).", "pydefect, finite-size charge corrections, 25 runs: 2 to 4 s each on 4 vCPUs (AMD EPYC), summing to 59 s.", "Its runs, timed or not, include those on the perfect crystal, and any on an element, but not those behind its hull of competing phases."]}}